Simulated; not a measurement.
{"formula": "Sr4CoIr3O12", "space_group": "P-1", "property": "band gap", "method": {"name": "HSE06, without phonons or spin–orbit coupling", "program": "dft", "known_error": "In our tests on 44 magnetic insulators of 3d metals, HSE06 missed the measured gap, mostly an edge of absorption, by 0.7 eV on average, and was usually too wide."}, "notes": ["Those differ slightly, which adds to the error of any difference between the runs, and can by itself fail a check.", "Whether the gap is direct is left open, since the calculated cell is nearly 2 copies of a smaller one, whose bands it folds together.", "HSE06 with spin–orbit coupling isn't set up here for magnets.", "Spin–orbit coupling, which is left out, may change this gap.", "An atomic sphere holds only a third to three quarters of a 4d or 5d ion's spin.", "The remaining notes are on the crystal's structure and ground state.", "The magnetic orders were compared without spin–orbit coupling, which is strong on Ir, and can change which is lowest.", "r²SCAN+U can choose the wrong magnetic order, or give one to a crystal that really has none."], "caution": "Some of these results are doubtful; see the notes after them.", "values": {"band_gap_eV": 0.68, "gap_type": null, "least_direct_gap_eV": null, "band_gap_with_spin_orbit_eV": null, "sizes_of_the_largest_moments_within_atomic_spheres_μB": {"Co": 2.69, "Ir": 0.93, "O": 0.29}}, "structure": {"cell": {"a": 5.619, "b": 5.569, "c": 7.846, "alpha": 90.8, "beta": 90.16, "gamma": 89.98}, "sites": [["Sr", "2i", 0.0046, 0.5205, 0.2405], ["Sr", "2i", 0.5043, 0.0166, 0.2399], ["Co", "1a", 0, 0, 0], ["Ir", "1b", 0, 0, 0.5], ["Ir", "1e", 0.5, 0.5, 0], ["Ir", "1h", 0.5, 0.5, 0.5], ["O", "2i", 0.0452, 0.0043, 0.7425], ["O", "2i", 0.1932, 0.3051, 0.4764], ["O", "2i", 0.2485, 0.2639, 0.0232], ["O", "2i", 0.2662, 0.7533, 0.0257], ["O", "2i", 0.3039, 0.8071, 0.4722], ["O", "2i", 0.4403, 0.507, 0.7514]], "relaxed_in": "r²SCAN+U (U = 2.3 eV on Co)", "starting_structure": "a calculated one from the Materials Project"}, "ground_state": {"method": "r²SCAN+U", "program": "dft", "energy_above_hull_meV_per_atom": 22, "band_gap_eV": 0.0, "band_gap_with_spin_orbit_eV": 0.0, "magnetic_order": "ferromagnetic"}, "notes_on_the_results": {"notes": ["HSE06's state is the lower of two that were found with the d or f orbitals filled differently, by 1 meV per atom.", "HSE06 can hold up moments and open a false gap in a compound of a 4d or 5d metal that is really a metal, as many ruthenates and molybdates are.", "The structure was relaxed as a metal's, since r²SCAN+U leaves it no gap.", "The remaining notes are on the crystal's structure and ground state.", "The crystal comes out as a metal with its U, which suits insulators: a U favours moments, and an order of charges or orbitals that would open a gap can be missed.", "Spin–orbit coupling takes the ground state's density of states at the Fermi level from 0.15 to 0.37 per eV per atom."]}, "run_times": {"this_property": ["HSE06 single point with band energies (20 atoms, 64 k-points, bands at 9 k-points, spin-polarised): 5.2 min on 16 vCPUs (AMD EPYC).", "PBEsol+U single point, 6 runs (20 atoms, 12 k-points, spin-polarised): 13 to 19 s each on 4 vCPUs (AMD EPYC), summing to 1.8 min.", "PBEsol+U search for the lowest filling of the orbitals (20 atoms, 12 k-points, spin-polarised, light settings): 6.2 min on 4 vCPUs (AMD EPYC).", "HSE06 single point with band energies, 2 runs (20 atoms, 64 k-points, spin-polarised): 30 min (bands at 8 k-points) and 30 min (bands at 9 k-points) on 16 vCPUs (AMD EPYC).", "Together these used 18 vCPU-hours."]}}